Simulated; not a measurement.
{"formula": "Cu2Ag3In4", "space_group": "C2/m", "property": "electric field gradients and quadrupole couplings", "method": {"name": "r²SCAN", "program": "dft", "known_error": "In our tests on 74 crystals, 83 quadrupole couplings of various elements lay typically 10% from the measured ones, and within 25% four times in five, though small ones can be far off."}, "notes": ["The gradients are for atoms at rest. Vzz is the tensor's principal value of largest size. A coupling is the size of eQVzz/h, for the isotope's tabulated quadrupole moment Q (Stone, IAEA, INDC(NDS)-0833, 2021). A site's number counts its element's sites in the structure's order.", "Spin–orbit coupling is left out, which can move the gradients at and beside In. In our tests it moved some heavy elements' by next to nothing, and Bi's in Bi₂Se₃ by over half."], "structure": {"cell": {"a": 13.464, "b": 4.361, "c": 6.835, "beta": 118.07}, "sites": [["Cu", "4i", 0.3767, 0, 0.9816], ["Ag", "2a", 0, 0, 0], ["Ag", "4i", 0.0991, 0, 0.7046], ["In", "4i", 0.2415, 0, 0.1918], ["In", "4i", 0.4258, 0, 0.6418]], "relaxed_in": "r²SCAN", "starting_structure": "a calculated one from the Alexandria database"}, "values": {"sites": {"Cu": {"Vzz_1e21_V_per_m2": -2.08, "asymmetry": 0.56, "Vzz_axis": "along b", "isotope": "63Cu", "quadrupole_coupling_size_MHz": 11.1, "highest_NQR_line_MHz": 5.82}, "Ag1": {"Vzz_1e21_V_per_m2": 6.67, "asymmetry": 0.14}, "Ag2": {"Vzz_1e21_V_per_m2": -2.21, "asymmetry": 0.13}, "In1": {"Vzz_1e21_V_per_m2": 9.13, "asymmetry": 0.07, "isotope": "115In", "quadrupole_coupling_size_MHz": 170, "highest_NQR_line_MHz": 28.4}, "In2": {"Vzz_1e21_V_per_m2": -10.4, "asymmetry": 0.04, "isotope": "115In", "quadrupole_coupling_size_MHz": 194, "highest_NQR_line_MHz": 32.4}}}, "ground_state": {"method": "r²SCAN", "program": "dft", "energy_above_hull_meV_per_atom": 93, "magnetic_order": "none"}, "notes_on_the_results": {"notes": ["By Löwdin's projections, Cu's d orbitals hold 9.77 electrons, and dxy + dx²−y² − (dxz + dyz)/2 − dz² is 0.00, with z along the axis of Vzz. These counts move charge from anions to cations, so they compare only between sites with like neighbours, and to about 0.03 electron. A positive imbalance makes Vzz more positive, but uneven p orbitals, which aren't counted, often outweigh it.", "At Ag1, Ag2, In1 and In2, a coarser mesh of k-points may change the gradient by up to a quarter, or by 0.04 × 10²¹ V/m² where it is small."]}, "run_times": {"this_property": ["r²SCAN single point with electric field gradients, 2 runs (9 atoms): 26 s (1,080 k-points) and 75 s (2,304 k-points) on 16 vCPUs (Intel Xeon).", "r²SCAN single point (9 atoms, 560 k-points): 29 s on 16 vCPUs (Intel Xeon).", "Together these used 35 vCPU-minutes."]}}